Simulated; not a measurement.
{"formula": "Zr2Pt2InSb", "space_group": "I-42d", "property": "large polarons", "method": {"name": "r²SCAN, by Fröhlich's model and Feynman's solution of it, from the band masses, the Born charges and the vibrations at Γ", "program": "dft", "known_error": "In our tests on six simple semiconductors and halides, the electrons' coupling lay within 20% of the value that follows from measurements in five (listed by Devreese, arXiv:cond-mat/0004497) and was half of it in CuCl (whose measured phonon we took from memory), and holes, edges of d or f bands and compounds of Pb, Bi or Po weren't tested."}, "notes": ["Spin–orbit coupling is left out. Where an edge is made of the levels of Pt or In or Sb, other than s levels, it can change that carrier's mass severalfold, and the other values change with the mass.", "Masses are in electron masses, at the polar phonons' energy from each band edge, and α is the Fröhlich coupling. The model leaves out short-range forces, which can trap a carrier whatever its α.", "Here k is in the reciprocal vectors of the cell that is given.", "The remaining notes are on the crystal's structure and ground state.", "In an intermetallic compound, boride, carbide or silicide of a transition metal, the gap in r²SCAN can be too wide as well as too narrow.", "With spin–orbit coupling a gap in r²SCAN is usually too narrow, so it needn't be nearer the real one than the gap without."], "caution": "Some of these results are doubtful; see the notes after them.", "values": {"electron_frohlich_coupling": null, "electron_polaron_binding_meV": null, "electron_polaron_mass_m_e": null, "hole_frohlich_coupling": 0.308, "hole_polaron_binding_meV": 7.5, "hole_polaron_mass_m_e": 1.1, "mean_longitudinal_polar_phonon_meV": 24}, "structure": {"cell": {"a": 6.374, "c": 12.792}, "sites": [["Zr", "8c", 0, 0, 0.2454], ["Pt", "8d", 0.2548, 0.25, 0.125], ["In", "4a", 0, 0, 0], ["Sb", "4b", 0, 0, 0.5]], "relaxed_in": "r²SCAN", "starting_structure": "a calculated one from the Open Quantum Materials Database"}, "ground_state": {"method": "r²SCAN", "program": "dft", "energy_above_hull_meV_per_atom": 0, "magnetic_order": "none"}, "notes_on_the_results": {"notes": ["ε∞ is 16.34 and ε₀ is 20.5, and 1/ε∞ − 1/ε₀, as a mean over directions, is 0.0123. The longitudinal polar modes that screen most lie between 21 and 25 meV.", "Electrons, at Γ: the conductivity mass is 0.75, and α uses ⟨√m⟩² = 0.88. Summed over the polar modes, α is 0.27, and with a mean phonon of 24 meV the length √(ħ/2mω) is 13.3 Å. The polaron is bound by 6.7 meV, and its mass is 0.78. The conductivity mass and the polaron's mass are unsure, since they depend on how the band is interpolated and averaged between the calculated directions. None of these numbers for the electrons counts as a value, since their band is so far from a parabola that the conductivity mass may be far too light, and since in r²SCAN another valley at a point near k = (0.02, 0, 1), or a flat stretch of the band, lies within 0.05 eV of their edge, and the model leaves that out.", "Holes, at Γ: the conductivity mass is 1.1, and α uses ⟨√m⟩² = 1.1, over 3 bands. Summed over the polar modes, α is 0.31, and with a mean phonon of 24 meV the length √(ħ/2mω) is 11.9 Å. The polaron is bound by 7.5 meV, and its mass is 1.1. By direction and band, the masses run from about 0.22 to 5.9 or more, so one mass stands for them only roughly.", "Each band within 0.12 eV of an edge is calculated out to 0.4 Å⁻¹ from it, and interpolated smoothly between the calculated directions. The conductivity mass is from the carriers' mean squared speed in those bands, by Boltzmann's weights. Their kT is set to two fifths of the phonons' energy, so that a parabolic band's current would be carried at that energy.", "For the coupling and the range of masses, a band is taken as a parabola in each direction, which understates α and the polaron's mass where it flattens further out. Where it doesn't reach the phonons' energy, the parabola is fitted where it comes nearest to that, and is rough. In the coupling, a split-off band counts by its Boltzmann factor at 300 K, or is left out if it's over 0.04 eV away and flat in some direction. A polaron's mass is the conductivity mass times the factor that Feynman's whole solution gives for the ellipsoid that best fits its band.", "With so narrow a calculated gap, ε∞ and a light band's mass can be far off, and the polarons' values with them."]}, "run_times": {"this_property": ["r²SCAN DFPT Γ-point phonons, permittivity and Born charges with their ground state (12 atoms, 5×5×5 k-mesh, further k-points of its own for the field's response): 74 s on 16 vCPUs (AMD EPYC).", "r²SCAN single point with band energies, 3 runs (12 atoms, 32 k-points): from 10 s (bands at 6 k-points) to 1.8 min (bands at 49 k-points) on 4 vCPUs, summing to 2.5 min.", "Together these used 30 vCPU-minutes."]}}